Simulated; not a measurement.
{"formula": "Dy3Co2Ge4", "space_group": "C2/m", "property": "Bader charges", "method": {"name": "r²SCAN, with Bader's analysis of the density", "program": "our DFT code", "known_error": "In our tests on ten compounds of lanthanides with 4f in the core, our DFT code's charge on the lanthanide was 0.03 to 0.08 e higher than VASP's, and no other element's differed by more."}, "notes": ["Sites are numbered by element in the order of the structure's list, and are given only where an element's atoms differ by 0.05 e or more.", "A Bader charge is not an oxidation state: in a salt it's usually smaller, and in an alloy it also counts how the atoms share the space.", "Our own script averages the atoms' charges, and gives any maximum of the density on a bond between two like atoms of a non-metal or metalloid to those atoms.", "Electrons between the atoms, as in an electride, count as an atom's unless the density has a maximum there.", "The remaining notes are on the crystal's structure and ground state.", "Dy is calculated as trivalent, with its 4f electrons held in the core, so their moment and levels are left out. Its PAW file is pslibrary's, regenerated with an added f projector that was set by agreement with VASP.", "r²SCAN puts the magnetic metals Cr, Fe and Co too low in energy beside many of their compounds, so one that has been made can seem unstable, most of all where that element is among its competing phases.", "r²SCAN can give a metal moments that are too large, or that the real one lacks, and can choose the wrong order."], "values": {"mean_charges_e": {"Dy": 1.51, "Co": -0.36, "Ge": -0.95}, "charges_of_unlike_sites_e": {"Ge1": -0.87, "Ge2": -1.04}, "mean_basin_volumes_Å3": {"Dy": 16.7, "Co": 14.6, "Ge": 22.1}}, "structure": {"cell": {"a": 10.585, "b": 4.15, "c": 8.023, "beta": 107.91}, "sites": [["Dy", "2a", 0, 0, 0], ["Dy", "4i", 0.3746, 0, 0.3088], ["Co", "4i", 0.3109, 0, 0.6335], ["Ge", "4i", 0.0968, 0, 0.4], ["Ge", "4i", 0.2902, 0, 0.9211]], "relaxed_in": "r²SCAN", "starting_structure": "a calculated one from the Materials Project"}, "ground_state": {"method": "r²SCAN", "program": "our DFT code", "energy_above_hull_meV_per_atom": 12, "magnetic_order_without_4f_moments": "antiferromagnetic"}, "run_times": {"this_property": ["Our DFT code, r²SCAN single point with Bader charges (18 atoms, 288 k-points, spin-polarised): 2.9 min on 16 vCPUs (AMD EPYC)."]}}